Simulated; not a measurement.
{"formula": "Hf2Ni3Rh3", "space_group": "Pmmm", "property": "magnetic ground state among collinear orders", "method": {"name": "r²SCAN", "program": "dft", "known_error": "On metals of V to Ni other than oxides and halides in our tests, it told rightly whether a magnet has a net moment or is an antiferromagnet in 82 of 96, made strong magnets' net moments 14% too large on average, and gave moments to 13 of 22 that have no magnetic order. Its competing phases and elements may have used any of our builds. Put on one zero, their energies agreed within 0.13 meV per atom in nine of ten, but about one magnetic run in fifty ended in another state."}, "notes": ["The moments are spins alone, and a site's is that within a sphere whose radius is about 0.4 of its atom's shortest bond.", "A label such as Ni1 counts that element's sites, in the structure's order.", "The values with spin–orbit coupling rest on a further run, with no atom moved and the spins started along c. All the others leave it out.", "Moments that are too large can reverse the polarisation's sign, as they do in iron.", "In our tests r²SCAN made most magnetic metals' net moments too large, a few by over half. A weak moment can be several times too large, and even a large one may not be real."], "caution": "Some of these results are doubtful; see the notes after them.", "structure": {"cell": {"a": 3.839, "b": 3.883, "c": 7.484}, "sites": [["Hf", "2q", 0, 0, 0.2489], ["Ni", "1e", 0, 0.5, 0], ["Ni", "2t", 0.5, 0.5, 0.2446], ["Rh", "1b", 0.5, 0, 0], ["Rh", "1d", 0.5, 0, 0.5], ["Rh", "1g", 0, 0.5, 0.5]], "relaxed_in": "r²SCAN", "starting_structure": "a calculated one, made by putting other elements into a structure from the Materials Project or the Crystallography Open Database and relaxing it with the learned potential PET-OMat"}, "values": {"magnetic_order": "ferromagnetic", "kind_of_order_is_decided_in_this_method": true, "net_moment_μB_per_formula_unit": 1.87, "magnetisation_T": 0.19, "site_moments_μB": {"Hf": -0.08, "Ni1": 0.48, "Ni2": 0.55, "Rh1": 0.25, "Rh2": 0.27, "Rh3": 0.28}, "spin_polarisation_at_fermi_level_percent": -41, "with_spin_orbit": {"sizes_of_spin_moments_μB": {"Ni": 0.52, "Rh": 0.27}, "net_spin_moment_μB_per_formula_unit": 1.87}, "without_it_on_the_same_k_points": {"sizes_of_spin_moments_μB": {"Ni": 0.53, "Rh": 0.27}, "net_spin_moment_μB_per_formula_unit": 1.88}, "list_of_orders": [{"order": "parallel spins", "energy_meV_per_magnetic_atom": 0}, {"order": "no moments", "energy_meV_per_magnetic_atom": 38}]}, "ground_state": {"method": "r²SCAN", "program": "dft", "energy_above_hull_meV_per_atom": 0}, "notes_on_the_results": {"notes": ["By their coarse meshes of k-points, the list's energies can be several meV off.", "The polarisation is averaged over about 0.1 eV, and is negative since it favours the minority spin.", "This is the lowest state found from 12 collinear starts. The list's distances and energies, per magnetic atom, are from rougher runs with fewer k-points, on the structure relaxed from parallel spins. With the two compared states relaxed and with the full k-points, the best other state lies 36 meV per magnetic atom higher. The atoms that count as magnetic here are all of the Ni and 1/3 of the Rh."]}}